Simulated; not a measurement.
{"material": "amorphous Zr₀.₆Ge₀.₄O₂ on 4H-SiC", "family": "amorphous insulators on GaN and silicon carbide", "design": {"channel": "4H-SiC", "host": "Zr", "guest": "Ge", "share": 0.4, "nitrogen": 0}, "what": "one periodic stack of amorphous Zr₀.₆Ge₀.₄O₂ and 4H-SiC(0001), with two interfaces", "formula": "Zr20C120Ge13H24O78Si120", "method": "Quenched from the melt with the learned potential PET-MAD, and partly relaxed in r²SCAN with the channel's inner planes held. The barriers use this stack's line-up, HSE06 edges for the channel, and dielectric-dependent PBE0 edges for the vibrating glass. The channel is two mirrored halves, whose backs are capped with hydrogen and face each other across a gap.", "check_against_measurements": {"summary": "Barriers for holes were compared with 18 photoemission values from three groups, mostly of simple oxides on GaN. A change of insulator within one group's values was 0.63 eV off, against 1.03 eV for predicting no change, but among the metal oxides alone it was hardly better than predicting no change. Barriers for electrons failed the same check (1.6 eV off, no better than no change), and oxynitrides, the interface's own dipole and the other properties are unchecked.", "properties": {"barrier for holes": {"bar": "missed, with an error in a change of 0.63 eV, where 0.5 was allowed and predicting no change gives 1.03", "least_change_taken_as_resolved": "0.65 eV"}}, "failed": {"barrier for electrons": "an error in a change of 1.63 eV, against a bar of 0.50 and 1.60 for predicting no change"}}, "known_limit": "Against 12 measured cases on GaN and SiC, ten of this method's conduction edges were within about 0.8 eV, as often high as low. MgO's was about 3 eV too low, and that of an oxide of Al and Ti 1.5 eV too high. So a change in the barrier for electrons between insulators was no better than predicting none.", "caveats": ["By our own rule, a cell is partly crystallised if its cations' strongest Bragg peak is over half a perfect crystal's. Glassy ones have 0.15 to 0.4 of it, and some lie between.", "The hybrid's gaps of these glasses can miss those of real films by about 2 eV either way. Silica's is 9.9 eV against a measured 8.9 (Afanas'ev and Stesmans, 2000), and MgO's barriers on GaN are 2.3 eV for holes and 0.1 for electrons, against a measured 1.2 and 2.8 (Supardan and colleagues, 2019)."], "quench_ps": 14.4, "partly_crystallised": false, "strongest_bragg_peak_of_the_cations": 0.239, "barriers_ev": {"electrons": 0.154, "holes": 2.832}, "r2scan_gap_at_one_k_point_ev": 2.702, "largest_force_left_ev_angstrom": 0.03, "structure_from_learned_potential": {"lattice_angstrom": [[9.228, 5.328, 0.0], [-9.228, 5.328, 0.0], [0.0, 0.0, 44.42]], "sites_fractional": [["Si", 0.0016, 0.5032, 0.618], ["Si", 0.1694, 0.8386, 0.6158], ["Si", 0.0012, 0.0026, 0.6174], ["Si", 0.1669, 0.334, 0.6166], ["Si", 0.3318, 0.6643, 0.6188], ["Si", 0.3359, 0.1734, 0.6174], ["Si", 0.4999, 0.5011, 0.6157], ["Si", 0.6625, 0.8309, 0.6188], ["Si", 0.5022, 0.0037, 0.6173], ["Si", 0.6687, 0.3411, 0.6142], ["Si", 0.8383, 0.6727, 0.618], ["Si", 0.8292, 0.1725, 0.6183], ["C", 0.1686, 0.6686, 0.6035], ["C", 0.337, 0.0066, 0.6034], ["C", 0.1685, 0.1688, 0.6028], ["C", 0.3331, 0.5012, 0.6026], ["C", 0.4976, 0.8332, 0.604], ["C", 0.4994, 0.3359, 0.6017], ["C", 0.6684, 0.6685, 0.6034], ["C", 0.8306, 0.0021, 0.6052], ["C", 0.6658, 0.1704, 0.6022], ["C", 0.8378, 0.5058, 0.6027], ["C", 0.0015, 0.8373, 0.6021], ["C", 0.9994, 0.3347, 0.6035], ["Si", 0.1671, 0.6666, 0.5608], ["Si", 0.3341, 0.0016, 0.5605], ["Si", 0.1671, 0.1668, 0.5604], ["Si", 0.3332, 0.5005, 0.5603], ["Si", 0.4992, 0.8328, 0.561], ["Si", 0.4992, 0.3333, 0.5597], ["Si", 0.6673, 0.6673, 0.5607], ["Si", 0.8325, 0.0002, 0.5614], ["Si", 0.6666, 0.1669, 0.5601], ["Si", 0.8348, 0.5015, 0.5603], ["Si", 0.9998, 0.8338, 0.5603], ["Si", 0.9995, 0.3333, 0.5608], ["C", 0.1667, 0.5, 0.5462], ["C", 0.3333, 0.8333, 0.5462], ["C", 0.1667, 1.0, 0.5462], ["C", 0.3333, 0.3333, 0.5462], ["C", 0.5, 0.6667, 0.5462], ["C", 0.5, 0.1667, 0.5462], ["C", 0.6667, 0.5, 0.5462], ["C", 0.8333, 0.8333, 0.5462], ["C", 0.6667, 1.0, 0.5462], ["C", 0.8333, 0.3333, 0.5462], ["C", 0.0, 0.6667, 0.5462], ["C", 0.0, 0.1667, 0.5462], ["Si", 0.1667, 0.5, 0.5036], ["Si", 0.3333, 0.8333, 0.5036], ["Si", 0.1667, 1.0, 0.5036], ["Si", 0.3333, 0.3333, 0.5036], ["Si", 0.5, 0.6667, 0.5036], ["Si", 0.5, 0.1667, 0.5036], ["Si", 0.6667, 0.5, 0.5036], ["Si", 0.8333, 0.8333, 0.5036], ["Si", 0.6667, 1.0, 0.5036], ["Si", 0.8333, 0.3333, 0.5036], ["Si", 0.0, 0.6667, 0.5036], ["Si", 0.0, 0.1667, 0.5036], ["C", 0.1667, 0.6667, 0.4894], ["C", 0.3333, 0.0, 0.4894], ["C", 0.1667, 0.1667, 0.4894], ["C", 0.3333, 0.5, 0.4894], ["C", 0.5, 0.8333, 0.4894], ["C", 0.5, 0.3333, 0.4894], ["C", 0.6667, 0.6667, 0.4894], ["C", 0.8333, 0.0, 0.4894], ["C", 0.6667, 0.1667, 0.4894], ["C", 0.8333, 0.5, 0.4894], ["C", 0.0, 0.8333, 0.4894], ["C", 0.0, 0.3333, 0.4894], ["Si", 0.1667, 0.6667, 0.4469], ["Si", 0.3333, 0.0, 0.4469], ["Si", 0.1667, 0.1667, 0.4469], ["Si", 0.3333, 0.5, 0.4469], ["Si", 0.5, 0.8333, 0.4469], ["Si", 0.5, 0.3333, 0.4469], ["Si", 0.6667, 0.6667, 0.4469], ["Si", 0.8333, 0.0, 0.4469], ["Si", 0.6667, 0.1667, 0.4469], ["Si", 0.8333, 0.5, 0.4469], ["Si", 0.0, 0.8333, 0.4469], ["Si", 0.0, 0.3333, 0.4469], ["C", 1.0, 0.5, 0.4328], ["C", 0.1667, 0.8333, 0.4328], ["C", 0.0, 0.0, 0.4328], ["C", 0.1667, 0.3333, 0.4328], ["C", 0.3333, 0.6667, 0.4328], ["C", 0.3333, 0.1667, 0.4328], ["C", 0.5, 0.5, 0.4328], ["C", 0.6667, 0.8333, 0.4328], ["C", 0.5, 1.0, 0.4328], ["C", 0.6667, 0.3333, 0.4328], ["C", 0.8333, 0.6667, 0.4328], ["C", 0.8333, 0.1667, 0.4328], ["Si", 1.0, 0.5, 0.3902], ["Si", 0.1667, 0.8333, 0.3902], ["Si", 0.0, 0.0, 0.3902], ["Si", 0.1667, 0.3333, 0.3902], ["Si", 0.3333, 0.6667, 0.3902], ["Si", 0.3333, 0.1667, 0.3902], ["Si", 0.5, 0.5, 0.3902], ["Si", 0.6667, 0.8333, 0.3902], ["Si", 0.5, 1.0, 0.3902], ["Si", 0.6667, 0.3333, 0.3902], ["Si", 0.8333, 0.6667, 0.3902], ["Si", 0.8333, 0.1667, 0.3902], ["C", 0.1667, 0.6667, 0.376], ["C", 0.3333, 0.0, 0.376], ["C", 0.1667, 0.1667, 0.376], ["C", 0.3333, 0.5, 0.376], ["C", 0.5, 0.8333, 0.376], ["C", 0.5, 0.3333, 0.376], ["C", 0.6667, 0.6667, 0.376], ["C", 0.8333, 0.0, 0.376], ["C", 0.6667, 0.1667, 0.376], ["C", 0.8333, 0.5, 0.376], ["C", 0.0, 0.8333, 0.376], ["C", 0.0, 0.3333, 0.376], ["H", 0.1667, 0.6667, 0.3519], ["H", 0.3333, 0.0, 0.3519], ["H", 0.1667, 0.1667, 0.3519], ["H", 0.3333, 0.5, 0.3519], ["H", 0.5, 0.8333, 0.3519], ["H", 0.5, 0.3333, 0.3519], ["H", 0.6667, 0.6667, 0.3519], ["H", 0.8333, 0.0, 0.3519], ["H", 0.6667, 0.1667, 0.3519], ["H", 0.8333, 0.5, 0.3519], ["H", 0.0, 0.8333, 0.3519], ["H", 0.0, 0.3333, 0.3519], ["Si", 0.0029, 0.5048, 0.9997], ["Si", 0.1716, 0.8381, 0.0002], ["Si", 0.0026, 0.0033, 0.0009], ["Si", 0.1674, 0.3358, 0.9998], ["Si", 0.3362, 0.6693, 0.9996], ["Si", 0.3351, 0.1689, 0.0004], ["Si", 0.5027, 0.5027, 0.9979], ["Si", 0.6706, 0.8365, 0.0013], ["Si", 0.5041, 0.0054, 0.0001], ["Si", 0.6724, 0.3429, 0.9983], ["Si", 0.8368, 0.6724, 0.9996], ["Si", 0.8354, 0.1703, 0.9999], ["C", 0.1703, 0.6703, 0.0139], ["C", 0.3364, 0.0027, 0.0145], ["C", 0.1679, 0.1695, 0.0145], ["C", 0.3365, 0.5026, 0.0131], ["C", 0.5024, 0.8358, 0.014], ["C", 0.5028, 0.3374, 0.0131], ["C", 0.6683, 0.668, 0.0139], ["C", 0.8362, 0.0037, 0.0148], ["C", 0.6702, 0.1737, 0.0135], ["C", 0.8379, 0.5066, 0.0138], ["C", 0.0037, 0.8369, 0.014], ["C", 0.0012, 0.3374, 0.0139], ["Si", 0.1673, 0.6672, 0.0565], ["Si", 0.3338, 0.0003, 0.0567], ["Si", 0.1667, 0.1672, 0.0567], ["Si", 0.3342, 0.5004, 0.0561], ["Si", 0.5001, 0.8335, 0.0566], ["Si", 0.5007, 0.3344, 0.056], ["Si", 0.6666, 0.6663, 0.0565], ["Si", 0.8339, 0.0008, 0.0569], ["Si", 0.6673, 0.1684, 0.0562], ["Si", 0.834, 0.501, 0.0563], ["Si", 0.0005, 0.8337, 0.0567], ["Si", 0.9999, 0.334, 0.0565], ["C", 0.1667, 0.5, 0.0707], ["C", 0.3333, 0.8333, 0.0707], ["C", 0.1667, 1.0, 0.0707], ["C", 0.3333, 0.3333, 0.0707], ["C", 0.5, 0.6667, 0.0707], ["C", 0.5, 0.1667, 0.0707], ["C", 0.6667, 0.5, 0.0707], ["C", 0.8333, 0.8333, 0.0707], ["C", 0.6667, 1.0, 0.0707], ["C", 0.8333, 0.3333, 0.0707], ["C", 0.0, 0.6667, 0.0707], ["C", 0.0, 0.1667, 0.0707], ["Si", 0.1667, 0.5, 0.1134], ["Si", 0.3333, 0.8333, 0.1134], ["Si", 0.1667, 1.0, 0.1134], ["Si", 0.3333, 0.3333, 0.1134], ["Si", 0.5, 0.6667, 0.1134], ["Si", 0.5, 0.1667, 0.1134], ["Si", 0.6667, 0.5, 0.1134], ["Si", 0.8333, 0.8333, 0.1134], ["Si", 0.6667, 1.0, 0.1134], ["Si", 0.8333, 0.3333, 0.1134], ["Si", 0.0, 0.6667, 0.1134], ["Si", 0.0, 0.1667, 0.1134], ["C", 0.1667, 0.6667, 0.1276], ["C", 0.3333, 0.0, 0.1276], ["C", 0.1667, 0.1667, 0.1276], ["C", 0.3333, 0.5, 0.1276], ["C", 0.5, 0.8333, 0.1276], ["C", 0.5, 0.3333, 0.1276], ["C", 0.6667, 0.6667, 0.1276], ["C", 0.8333, 0.0, 0.1276], ["C", 0.6667, 0.1667, 0.1276], ["C", 0.8333, 0.5, 0.1276], ["C", 0.0, 0.8333, 0.1276], ["C", 0.0, 0.3333, 0.1276], ["Si", 0.1667, 0.6667, 0.1701], ["Si", 0.3333, 0.0, 0.1701], ["Si", 0.1667, 0.1667, 0.1701], ["Si", 0.3333, 0.5, 0.1701], ["Si", 0.5, 0.8333, 0.1701], ["Si", 0.5, 0.3333, 0.1701], ["Si", 0.6667, 0.6667, 0.1701], ["Si", 0.8333, 0.0, 0.1701], ["Si", 0.6667, 0.1667, 0.1701], ["Si", 0.8333, 0.5, 0.1701], ["Si", 0.0, 0.8333, 0.1701], ["Si", 0.0, 0.3333, 0.1701], ["C", 1.0, 0.5, 0.1841], ["C", 0.1667, 0.8333, 0.1841], ["C", 0.0, 0.0, 0.1841], ["C", 0.1667, 0.3333, 0.1841], ["C", 0.3333, 0.6667, 0.1841], ["C", 0.3333, 0.1667, 0.1841], ["C", 0.5, 0.5, 0.1841], ["C", 0.6667, 0.8333, 0.1841], ["C", 0.5, 1.0, 0.1841], ["C", 0.6667, 0.3333, 0.1841], ["C", 0.8333, 0.6667, 0.1841], ["C", 0.8333, 0.1667, 0.1841], ["Si", 1.0, 0.5, 0.2267], ["Si", 0.1667, 0.8333, 0.2267], ["Si", 0.0, 0.0, 0.2267], ["Si", 0.1667, 0.3333, 0.2267], ["Si", 0.3333, 0.6667, 0.2267], ["Si", 0.3333, 0.1667, 0.2267], ["Si", 0.5, 0.5, 0.2267], ["Si", 0.6667, 0.8333, 0.2267], ["Si", 0.5, 1.0, 0.2267], ["Si", 0.6667, 0.3333, 0.2267], ["Si", 0.8333, 0.6667, 0.2267], ["Si", 0.8333, 0.1667, 0.2267], ["C", 0.1667, 0.6667, 0.2409], ["C", 0.3333, 0.0, 0.2409], ["C", 0.1667, 0.1667, 0.2409], ["C", 0.3333, 0.5, 0.2409], ["C", 0.5, 0.8333, 0.2409], ["C", 0.5, 0.3333, 0.2409], ["C", 0.6667, 0.6667, 0.2409], ["C", 0.8333, 0.0, 0.2409], ["C", 0.6667, 0.1667, 0.2409], ["C", 0.8333, 0.5, 0.2409], ["C", 0.0, 0.8333, 0.2409], ["C", 0.0, 0.3333, 0.2409], ["H", 0.1667, 0.6667, 0.265], ["H", 0.3333, 0.0, 0.265], ["H", 0.1667, 0.1667, 0.265], ["H", 0.3333, 0.5, 0.265], ["H", 0.5, 0.8333, 0.265], ["H", 0.5, 0.3333, 0.265], ["H", 0.6667, 0.6667, 0.265], ["H", 0.8333, 0.0, 0.265], ["H", 0.6667, 0.1667, 0.265], ["H", 0.8333, 0.5, 0.265], ["H", 0.0, 0.8333, 0.265], ["H", 0.0, 0.3333, 0.265], ["O", 0.1557, 0.3291, 0.9635], ["O", 0.5112, 0.8222, 0.9123], ["O", 0.6657, 0.3556, 0.6508], ["O", 0.1763, 0.8496, 0.6519], ["Zr", 0.0168, 0.1984, 0.9319], ["O", 0.4962, 0.4899, 0.6531], ["O", 0.3482, 0.9639, 0.734], ["O", 0.0726, 0.6527, 0.8937], ["Zr", 0.2003, 0.0255, 0.9316], ["Zr", 0.1266, 0.4564, 0.6848], ["Zr", 0.9619, 0.77, 0.872], ["O", 0.2151, 0.4386, 0.8538], ["O", 0.1104, 0.269, 0.7734], ["Ge", 0.6445, 0.2248, 0.7743], ["Zr", 0.1107, 0.6646, 0.8008], ["O", 0.435, 0.0292, 0.8463], ["O", 0.5609, 0.2178, 0.6969], ["O", 0.5508, 0.4734, 0.7032], ["Zr", 0.2829, 0.0791, 0.8241], ["O", 0.7256, 0.3372, 0.8049], ["O", 0.7104, 0.0749, 0.7079], ["O", 0.6801, 0.8413, 0.9642], ["O", 0.4353, 0.2528, 0.8531], ["O", 0.2867, 0.8764, 0.8035], ["Ge", 0.6954, 0.5938, 0.7263], ["O", 0.4532, 0.5022, 0.8915], ["O", 0.5256, 0.3076, 0.9123], ["O", 0.5093, 0.5117, 0.9604], ["O", 0.8213, 0.8277, 0.8544], ["O", 0.5156, 0.0061, 0.9639], ["O", 0.6803, 0.1226, 0.8987], ["O", 0.4575, 0.1829, 0.7765], ["Zr", 0.1589, 0.6675, 0.9362], ["O", 0.1667, 0.3303, 0.6536], ["O", 0.2535, 0.6827, 0.7608], ["O", 0.6744, 0.7431, 0.7185], ["O", 0.513, 0.0104, 0.6542], ["O", 0.3304, 0.6662, 0.9621], ["O", 0.9782, 0.4228, 0.8521], ["Zr", 0.3969, 0.4181, 0.8519], ["O", 0.3104, 0.5298, 0.7121], ["O", 0.4772, 0.8094, 0.7167], ["Ge", 0.3073, 0.7874, 0.7271], ["Ge", 0.3218, 0.1004, 0.7473], ["O", 0.1621, 0.6977, 0.7024], ["O", 0.8359, 0.1604, 0.9631], ["O", 0.9496, 0.0583, 0.806], ["Zr", 0.1459, 0.1456, 0.687], ["O", 0.8565, 0.687, 0.6544], ["O", 0.5422, 0.8428, 0.8361], ["O", 0.968, 0.3145, 0.9039], ["Zr", 0.4581, 0.6296, 0.9256], ["O", 0.0141, 0.5206, 0.9626], ["O", 0.5876, 0.5354, 0.8244], ["Ge", 0.3904, 0.8582, 0.8338], ["O", 0.9996, 0.9964, 0.9632], ["O", 0.6353, 0.8029, 0.6552], ["O", 0.4001, 0.5323, 0.7795], ["Zr", 0.5045, 0.152, 0.8864], ["O", 0.3287, 0.6373, 0.6561], ["Ge", 0.9044, 0.4971, 0.7413], ["Zr", 0.7581, 0.9273, 0.829], ["O", 0.654, 0.0647, 0.7722], ["O", 0.1321, 0.9424, 0.8492], ["O", 0.8406, 0.9922, 0.9196], ["O", 0.8114, 0.191, 0.6549], ["O", 0.8958, 0.0005, 0.7442], ["O", 0.0794, 0.9467, 0.7064], ["Zr", 0.6522, 0.995, 0.9345], ["O", 0.322, 0.1549, 0.9644], ["O", 0.9484, 0.6491, 0.8309], ["O", 0.2257, 0.2433, 0.8258], ["O", 0.8356, 0.6852, 0.9623], ["O", 0.3473, 0.2005, 0.6561], ["Zr", 0.2184, 0.4711, 0.7546], ["O", 0.6847, 0.694, 0.9193], ["O", 0.1043, 0.4731, 0.7969], ["O", 0.7377, 0.3386, 0.7438], ["Ge", 0.0294, 0.0804, 0.7702], ["O", 0.706, 0.2994, 0.8637], ["Zr", 0.6858, 0.9446, 0.7398], ["O", 0.6886, 0.376, 0.9623], ["Ge", 0.5229, 0.3367, 0.6746], ["O", 0.173, 0.0396, 0.7751], ["O", 0.0114, 0.505, 0.6548], ["O", 0.7804, 0.5619, 0.8819], ["Ge", 0.8388, 0.8384, 0.9385], ["O", 0.1751, 0.8375, 0.9626], ["Ge", 0.6522, 0.1381, 0.6778], ["Zr", 0.0623, 0.2925, 0.8221], ["O", 0.0161, 0.0117, 0.6536], ["O", 0.3058, 0.2119, 0.7218], ["Ge", 0.5816, 0.6137, 0.7886], ["O", 0.1588, 0.1635, 0.9108], ["O", 0.2453, 0.5709, 0.9075], ["O", 0.6688, 0.5502, 0.7644], ["O", 0.3321, 0.9894, 0.9072], ["Ge", 0.1441, 0.5472, 0.8731], ["Zr", 0.7511, 0.474, 0.8386], ["Zr", 0.5, 0.656, 0.6847], ["O", 0.857, 0.5974, 0.7147], ["Ge", 0.8391, 0.2568, 0.875], ["O", 0.6795, 0.8036, 0.7879], ["Zr", 0.029, 0.7736, 0.6834], ["Zr", 0.667, 0.4923, 0.9283], ["O", 0.2354, 0.6926, 0.8449], ["O", 0.0784, 0.2648, 0.7059], ["O", 0.9904, 0.8483, 0.9154], ["O", 0.9655, 0.6247, 0.7696], ["O", 0.0283, 0.4477, 0.7294], ["O", 0.8627, 0.1464, 0.8475]]}, "structure_after_r2scan": {"lattice_angstrom": [[9.228, 5.328, 0.0], [-9.228, 5.328, 0.0], [0.0, 0.0, 44.42]], "sites_fractional": [["Si", 0.9987, 0.5004, 0.6178], ["Si", 0.1662, 0.8348, 0.6164], ["Si", 0.9999, 0.0012, 0.6175], ["Si", 0.1653, 0.3316, 0.6169], ["Si", 0.3284, 0.6619, 0.6175], ["Si", 0.3353, 0.1697, 0.6176], ["Si", 0.4985, 0.5017, 0.6164], ["Si", 0.6615, 0.8293, 0.6181], ["Si", 0.5011, 0.9972, 0.6164], ["Si", 0.665, 0.3361, 0.6158], ["Si", 0.8353, 0.6691, 0.6178], ["Si", 0.8291, 0.1682, 0.6178], ["C", 0.1653, 0.6665, 0.6032], ["C", 0.3352, 0.0026, 0.6039], ["C", 0.1682, 0.1669, 0.6033], ["C", 0.3307, 0.4983, 0.6025], ["C", 0.4961, 0.8293, 0.6029], ["C", 0.4981, 0.3345, 0.6028], ["C", 0.6675, 0.6671, 0.6033], ["C", 0.83, 0.9998, 0.6047], ["C", 0.6647, 0.1676, 0.6027], ["C", 0.8333, 0.501, 0.6033], ["C", 0.9997, 0.8352, 0.6026], ["C", 0.998, 0.3325, 0.6036], ["Si", 0.1664, 0.6663, 0.5606], ["Si", 0.3337, 0.0008, 0.5606], ["Si", 0.1675, 0.1667, 0.5605], ["Si", 0.3327, 0.4998, 0.5603], ["Si", 0.499, 0.8319, 0.5605], ["Si", 0.4991, 0.3332, 0.5602], ["Si", 0.6671, 0.667, 0.5606], ["Si", 0.8324, 0.9996, 0.5611], ["Si", 0.6665, 0.1668, 0.5603], ["Si", 0.8337, 0.5004, 0.5605], ["Si", 0.9995, 0.8335, 0.5604], ["Si", 0.9994, 0.3331, 0.5607], ["C", 0.1667, 0.5, 0.5462], ["C", 0.3333, 0.8333, 0.5462], ["C", 0.1667, 1.0, 0.5462], ["C", 0.3333, 0.3333, 0.5462], ["C", 0.5, 0.6667, 0.5462], ["C", 0.5, 0.1667, 0.5462], ["C", 0.6667, 0.5, 0.5462], ["C", 0.8333, 0.8333, 0.5462], ["C", 0.6667, 1.0, 0.5462], ["C", 0.8333, 0.3333, 0.5462], ["C", 0.0, 0.6667, 0.5462], ["C", 0.0, 0.1667, 0.5462], ["Si", 0.1667, 0.5, 0.5036], ["Si", 0.3333, 0.8333, 0.5036], ["Si", 0.1667, 1.0, 0.5036], ["Si", 0.3333, 0.3333, 0.5036], ["Si", 0.5, 0.6667, 0.5036], ["Si", 0.5, 0.1667, 0.5036], ["Si", 0.6667, 0.5, 0.5036], ["Si", 0.8333, 0.8333, 0.5036], ["Si", 0.6667, 1.0, 0.5036], ["Si", 0.8333, 0.3333, 0.5036], ["Si", 0.0, 0.6667, 0.5036], ["Si", 0.0, 0.1667, 0.5036], ["C", 0.1667, 0.6667, 0.4894], ["C", 0.3333, 0.0, 0.4894], ["C", 0.1667, 0.1667, 0.4894], ["C", 0.3333, 0.5, 0.4894], ["C", 0.5, 0.8333, 0.4894], ["C", 0.5, 0.3333, 0.4894], ["C", 0.6667, 0.6667, 0.4894], ["C", 0.8333, 0.0, 0.4894], ["C", 0.6667, 0.1667, 0.4894], ["C", 0.8333, 0.5, 0.4894], ["C", 0.0, 0.8333, 0.4894], ["C", 0.0, 0.3333, 0.4894], ["Si", 0.1667, 0.6667, 0.4469], ["Si", 0.3333, 0.0, 0.4469], ["Si", 0.1667, 0.1667, 0.4469], ["Si", 0.3333, 0.5, 0.4469], ["Si", 0.5, 0.8333, 0.4469], ["Si", 0.5, 0.3333, 0.4469], ["Si", 0.6667, 0.6667, 0.4469], ["Si", 0.8333, 0.0, 0.4469], ["Si", 0.6667, 0.1667, 0.4469], ["Si", 0.8333, 0.5, 0.4469], ["Si", 0.0, 0.8333, 0.4469], ["Si", 0.0, 0.3333, 0.4469], ["C", 1.0, 0.5, 0.4328], ["C", 0.1667, 0.8333, 0.4328], ["C", 0.0, 0.0, 0.4328], ["C", 0.1667, 0.3333, 0.4328], ["C", 0.3333, 0.6667, 0.4328], ["C", 0.3333, 0.1667, 0.4328], ["C", 0.5, 0.5, 0.4328], ["C", 0.6667, 0.8333, 0.4328], ["C", 0.5, 1.0, 0.4328], ["C", 0.6667, 0.3333, 0.4328], ["C", 0.8333, 0.6667, 0.4328], ["C", 0.8333, 0.1667, 0.4328], ["Si", 1.0, 0.5, 0.3902], ["Si", 0.1667, 0.8333, 0.3902], ["Si", 0.0, 0.0, 0.3902], ["Si", 0.1667, 0.3333, 0.3902], ["Si", 0.3333, 0.6667, 0.3902], ["Si", 0.3333, 0.1667, 0.3902], ["Si", 0.5, 0.5, 0.3902], ["Si", 0.6667, 0.8333, 0.3902], ["Si", 0.5, 1.0, 0.3902], ["Si", 0.6667, 0.3333, 0.3902], ["Si", 0.8333, 0.6667, 0.3902], ["Si", 0.8333, 0.1667, 0.3902], ["C", 0.1667, 0.6667, 0.376], ["C", 0.3333, 0.0, 0.376], ["C", 0.1667, 0.1667, 0.376], ["C", 0.3333, 0.5, 0.376], ["C", 0.5, 0.8333, 0.376], ["C", 0.5, 0.3333, 0.376], ["C", 0.6667, 0.6667, 0.376], ["C", 0.8333, 0.0, 0.376], ["C", 0.6667, 0.1667, 0.376], ["C", 0.8333, 0.5, 0.376], ["C", 0.0, 0.8333, 0.376], ["C", 0.0, 0.3333, 0.376], ["H", 0.1667, 0.6667, 0.3519], ["H", 0.3333, 0.0, 0.3519], ["H", 0.1667, 0.1667, 0.3519], ["H", 0.3333, 0.5, 0.3519], ["H", 0.5, 0.8333, 0.3519], ["H", 0.5, 0.3333, 0.3519], ["H", 0.6667, 0.6667, 0.3519], ["H", 0.8333, 0.0, 0.3519], ["H", 0.6667, 0.1667, 0.3519], ["H", 0.8333, 0.5, 0.3519], ["H", 0.0, 0.8333, 0.3519], ["H", 0.0, 0.3333, 0.3519], ["Si", 0.0024, 0.5027, 0.999], ["Si", 0.1683, 0.833, 0.0007], ["Si", 0.0016, 0.999, 0.0007], ["Si", 0.1646, 0.3305, 0.9995], ["Si", 0.3336, 0.6653, 0.9996], ["Si", 0.3323, 0.164, 0.0003], ["Si", 0.499, 0.4973, 0.9984], ["Si", 0.6679, 0.8305, 0.0017], ["Si", 0.5017, 0.0011, 0.0002], ["Si", 0.6692, 0.3384, 0.998], ["Si", 0.8339, 0.6683, 0.9998], ["Si", 0.8334, 0.1657, 0.9995], ["C", 0.1687, 0.6668, 0.0141], ["C", 0.3346, 0.999, 0.0144], ["C", 0.1665, 0.1662, 0.0143], ["C", 0.3332, 0.4983, 0.0129], ["C", 0.5005, 0.8321, 0.0139], ["C", 0.5002, 0.3328, 0.013], ["C", 0.6654, 0.6631, 0.0142], ["C", 0.8346, 0.9995, 0.0143], ["C", 0.6685, 0.17, 0.0131], ["C", 0.8359, 0.5023, 0.0132], ["C", 0.0012, 0.8331, 0.0142], ["C", 0.9993, 0.334, 0.0132], ["Si", 0.167, 0.6666, 0.0566], ["Si", 0.3336, 0.9997, 0.0567], ["Si", 0.1664, 0.1665, 0.0567], ["Si", 0.3334, 0.4995, 0.0561], ["Si", 0.4997, 0.8328, 0.0566], ["Si", 0.5002, 0.3334, 0.056], ["Si", 0.666, 0.6653, 0.0566], ["Si", 0.8338, 0.0001, 0.0568], ["Si", 0.6671, 0.1679, 0.0561], ["Si", 0.8338, 0.5003, 0.0561], ["Si", 0.0001, 0.8332, 0.0567], ["Si", 0.9995, 0.3335, 0.0562], ["C", 0.1667, 0.5, 0.0707], ["C", 0.3333, 0.8333, 0.0707], ["C", 0.1667, 1.0, 0.0707], ["C", 0.3333, 0.3333, 0.0707], ["C", 0.5, 0.6667, 0.0707], ["C", 0.5, 0.1667, 0.0707], ["C", 0.6667, 0.5, 0.0707], ["C", 0.8333, 0.8333, 0.0707], ["C", 0.6667, 1.0, 0.0707], ["C", 0.8333, 0.3333, 0.0707], ["C", 0.0, 0.6667, 0.0707], ["C", 0.0, 0.1667, 0.0707], ["Si", 0.1667, 0.5, 0.1134], ["Si", 0.3333, 0.8333, 0.1134], ["Si", 0.1667, 1.0, 0.1134], ["Si", 0.3333, 0.3333, 0.1134], ["Si", 0.5, 0.6667, 0.1134], ["Si", 0.5, 0.1667, 0.1134], ["Si", 0.6667, 0.5, 0.1134], ["Si", 0.8333, 0.8333, 0.1134], ["Si", 0.6667, 1.0, 0.1134], ["Si", 0.8333, 0.3333, 0.1134], ["Si", 0.0, 0.6667, 0.1134], ["Si", 0.0, 0.1667, 0.1134], ["C", 0.1667, 0.6667, 0.1276], ["C", 0.3333, 0.0, 0.1276], ["C", 0.1667, 0.1667, 0.1276], ["C", 0.3333, 0.5, 0.1276], ["C", 0.5, 0.8333, 0.1276], ["C", 0.5, 0.3333, 0.1276], ["C", 0.6667, 0.6667, 0.1276], ["C", 0.8333, 0.0, 0.1276], ["C", 0.6667, 0.1667, 0.1276], ["C", 0.8333, 0.5, 0.1276], ["C", 0.0, 0.8333, 0.1276], ["C", 0.0, 0.3333, 0.1276], ["Si", 0.1667, 0.6667, 0.1701], ["Si", 0.3333, 0.0, 0.1701], ["Si", 0.1667, 0.1667, 0.1701], ["Si", 0.3333, 0.5, 0.1701], ["Si", 0.5, 0.8333, 0.1701], ["Si", 0.5, 0.3333, 0.1701], ["Si", 0.6667, 0.6667, 0.1701], ["Si", 0.8333, 0.0, 0.1701], ["Si", 0.6667, 0.1667, 0.1701], ["Si", 0.8333, 0.5, 0.1701], ["Si", 0.0, 0.8333, 0.1701], ["Si", 0.0, 0.3333, 0.1701], ["C", 1.0, 0.5, 0.1841], ["C", 0.1667, 0.8333, 0.1841], ["C", 0.0, 0.0, 0.1841], ["C", 0.1667, 0.3333, 0.1841], ["C", 0.3333, 0.6667, 0.1841], ["C", 0.3333, 0.1667, 0.1841], ["C", 0.5, 0.5, 0.1841], ["C", 0.6667, 0.8333, 0.1841], ["C", 0.5, 1.0, 0.1841], ["C", 0.6667, 0.3333, 0.1841], ["C", 0.8333, 0.6667, 0.1841], ["C", 0.8333, 0.1667, 0.1841], ["Si", 1.0, 0.5, 0.2267], ["Si", 0.1667, 0.8333, 0.2267], ["Si", 0.0, 0.0, 0.2267], ["Si", 0.1667, 0.3333, 0.2267], ["Si", 0.3333, 0.6667, 0.2267], ["Si", 0.3333, 0.1667, 0.2267], ["Si", 0.5, 0.5, 0.2267], ["Si", 0.6667, 0.8333, 0.2267], ["Si", 0.5, 1.0, 0.2267], ["Si", 0.6667, 0.3333, 0.2267], ["Si", 0.8333, 0.6667, 0.2267], ["Si", 0.8333, 0.1667, 0.2267], ["C", 0.1667, 0.6667, 0.2409], ["C", 0.3333, 0.0, 0.2409], ["C", 0.1667, 0.1667, 0.2409], ["C", 0.3333, 0.5, 0.2409], ["C", 0.5, 0.8333, 0.2409], ["C", 0.5, 0.3333, 0.2409], ["C", 0.6667, 0.6667, 0.2409], ["C", 0.8333, 0.0, 0.2409], ["C", 0.6667, 0.1667, 0.2409], ["C", 0.8333, 0.5, 0.2409], ["C", 0.0, 0.8333, 0.2409], ["C", 0.0, 0.3333, 0.2409], ["H", 0.1667, 0.6667, 0.265], ["H", 0.3333, 0.0, 0.265], ["H", 0.1667, 0.1667, 0.265], ["H", 0.3333, 0.5, 0.265], ["H", 0.5, 0.8333, 0.265], ["H", 0.5, 0.3333, 0.265], ["H", 0.6667, 0.6667, 0.265], ["H", 0.8333, 0.0, 0.265], ["H", 0.6667, 0.1667, 0.265], ["H", 0.8333, 0.5, 0.265], ["H", 0.0, 0.8333, 0.265], ["H", 0.0, 0.3333, 0.265], ["O", 0.1503, 0.317, 0.9628], ["O", 0.4996, 0.8043, 0.9132], ["O", 0.6579, 0.3431, 0.6527], ["O", 0.1664, 0.839, 0.6528], ["Zr", 0.0119, 0.1832, 0.9322], ["O", 0.494, 0.5069, 0.6531], ["O", 0.3105, 0.899, 0.7387], ["O", 0.0515, 0.6103, 0.8939], ["Zr", 0.1922, 0.0098, 0.933], ["Zr", 0.1193, 0.4462, 0.684], ["Zr", 0.9412, 0.724, 0.8732], ["O", 0.1833, 0.3734, 0.8577], ["O", 0.08, 0.2055, 0.7732], ["Ge", 0.6303, 0.18, 0.7753], ["Zr", 0.0867, 0.5997, 0.8022], ["O", 0.4066, 0.9708, 0.8485], ["O", 0.5655, 0.1619, 0.6982], ["O", 0.528, 0.4074, 0.7038], ["Zr", 0.2601, 0.0253, 0.8254], ["O", 0.7103, 0.2978, 0.8049], ["O", 0.7224, 0.0254, 0.7068], ["O", 0.6739, 0.8264, 0.9643], ["O", 0.4009, 0.1917, 0.8565], ["O", 0.258, 0.8144, 0.806], ["Ge", 0.6663, 0.5426, 0.7255], ["O", 0.445, 0.4616, 0.8955], ["O", 0.502, 0.256, 0.9128], ["O", 0.498, 0.4977, 0.9607], ["O", 0.7944, 0.7718, 0.8544], ["O", 0.5118, 0.998, 0.9636], ["O", 0.6763, 0.0956, 0.8996], ["O", 0.4414, 0.1282, 0.7786], ["Zr", 0.1628, 0.6683, 0.9347], ["O", 0.1601, 0.3256, 0.654], ["O", 0.2286, 0.6202, 0.7615], ["O", 0.6443, 0.6906, 0.7176], ["O", 0.5119, 0.9906, 0.6532], ["O", 0.3278, 0.6603, 0.962], ["O", 0.9538, 0.3797, 0.8495], ["Zr", 0.3676, 0.3594, 0.8569], ["O", 0.2997, 0.5258, 0.7109], ["O", 0.4697, 0.7929, 0.7185], ["Ge", 0.2891, 0.7313, 0.7294], ["Ge", 0.3046, 0.0472, 0.7498], ["O", 0.1484, 0.6619, 0.7026], ["O", 0.8324, 0.1505, 0.9624], ["O", 0.9276, 0.999, 0.8078], ["Zr", 0.1444, 0.1178, 0.6886], ["O", 0.8517, 0.678, 0.6544], ["O", 0.5179, 0.7927, 0.8389], ["O", 0.965, 0.2995, 0.9006], ["Zr", 0.446, 0.6099, 0.9262], ["O", 0.0197, 0.5226, 0.9619], ["O", 0.5496, 0.473, 0.825], ["Ge", 0.3602, 0.7977, 0.8365], ["O", 0.0018, 0.9913, 0.9627], ["O", 0.6357, 0.8109, 0.6549], ["O", 0.3725, 0.4641, 0.775], ["Zr", 0.4839, 0.0999, 0.8878], ["O", 0.3207, 0.6385, 0.6549], ["Ge", 0.881, 0.4532, 0.7408], ["Zr", 0.7307, 0.8728, 0.8298], ["O", 0.649, 0.0249, 0.7728], ["O", 0.1073, 0.8946, 0.8504], ["O", 0.8363, 0.9734, 0.9199], ["O", 0.816, 0.1778, 0.6552], ["O", 0.8722, 0.9279, 0.7465], ["O", 0.0616, 0.9147, 0.7053], ["Zr", 0.6463, 0.9737, 0.9365], ["O", 0.3174, 0.1459, 0.9642], ["O", 0.9263, 0.6047, 0.8316], ["O", 0.2099, 0.1956, 0.8258], ["O", 0.8306, 0.6783, 0.9627], ["O", 0.3462, 0.1858, 0.6576], ["Zr", 0.1882, 0.4042, 0.7512], ["O", 0.6732, 0.6721, 0.9183], ["O", 0.0838, 0.4107, 0.7958], ["O", 0.7173, 0.292, 0.7444], ["Ge", 0.0059, 0.0183, 0.772], ["O", 0.6774, 0.2505, 0.8622], ["Zr", 0.6702, 0.8958, 0.741], ["O", 0.6779, 0.3649, 0.9616], ["Ge", 0.5173, 0.2744, 0.679], ["O", 0.1562, 0.989, 0.7772], ["O", 0.0055, 0.5033, 0.6549], ["O", 0.755, 0.5144, 0.8829], ["Ge", 0.8294, 0.8146, 0.9375], ["O", 0.1684, 0.8296, 0.9633], ["Ge", 0.6579, 0.0879, 0.678], ["Zr", 0.0425, 0.2364, 0.822], ["O", 0.0147, 0.0164, 0.6537], ["O", 0.3039, 0.1585, 0.7224], ["Ge", 0.5475, 0.5518, 0.7885], ["O", 0.1511, 0.146, 0.9103], ["O", 0.2353, 0.544, 0.9085], ["O", 0.6484, 0.5053, 0.7641], ["O", 0.3039, 0.9389, 0.9092], ["Ge", 0.1096, 0.484, 0.8764], ["Zr", 0.7301, 0.4316, 0.8385], ["Zr", 0.4904, 0.6512, 0.6811], ["O", 0.8356, 0.5571, 0.715], ["Ge", 0.8196, 0.2182, 0.8729], ["O", 0.6417, 0.7431, 0.7898], ["Zr", 0.0173, 0.7388, 0.6834], ["Zr", 0.6332, 0.4548, 0.9263], ["O", 0.211, 0.6272, 0.8464], ["O", 0.1114, 0.2587, 0.7114], ["O", 0.9811, 0.8241, 0.9149], ["O", 0.9453, 0.5703, 0.7709], ["O", 0.0002, 0.4023, 0.7263], ["O", 0.8403, 0.0985, 0.8475]]}, "definitions": "The barrier for holes is the channel's valence edge less the insulator's, and that for electrons is the insulator's conduction edge less the channel's. By our own rule, the glass's valence edge passes over one filled level for every 20 anions, which in oxides usually puts it 0.2 to 0.7 eV under the highest, and with nitrogen can put it further. Its conduction edge passes over up to as many empty levels that are spread over fewer than ten atoms.", "run_times": ["r²SCAN and HSE06 on the channel's crystal (8 atoms): 8 s on 16 vCPUs (Intel Xeon).", "melt, quench and vibrations of the glass with PET-MAD, 6 runs (105 atoms): 1,960 to 2,184 s each on 4 vCPUs (AMD EPYC).", "r²SCAN relaxation of the glass in the DFT code, 6 runs (105 atoms): 187 to 581 s each on 16 vCPUs (AMD EPYC, Intel Xeon).", "levels of the glass in the DFT code, once with HSE06 and twice with dielectric-dependent PBE0, 6 runs (105 atoms): 316 to 490 s each on 16 vCPUs (AMD EPYC).", "melt and quench of the insulator on the channel with PET-MAD, 10 runs (279 atoms): 527 to 1,954 s each on 16 vCPUs (AMD EPYC, Intel Xeon).", "r²SCAN relaxation of the stack in the DFT code, 10 runs (375 atoms): 231 to 490 s each on 16 vCPUs (Intel Xeon)."]}